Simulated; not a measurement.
{"formula": "Cs2CuCl4", "space_group": "Pnma", "property": "Bader charges", "method": {"name": "r²SCAN+U+rVV10 (U = 3 eV on Cu), with Bader's analysis of the density", "program": "our DFT code", "known_error": "In our tests on over 100 crystals, our DFT code's and VASP's mean charges of an element differed by 0.01 e in the median, and by about 0.3 e at most, in perchlorates, where our DFT code's match a calculation with all the electrons."}, "notes": ["A Bader charge is not an oxidation state: in a salt it's usually smaller, and in an alloy it also counts how the atoms share the space.", "Our own script averages the atoms' charges, and gives any maximum of the density on a bond between two like atoms of a non-metal or metalloid to those atoms.", "The remaining notes are on the crystal's structure and ground state.", "A real form can lie above another if it is made at high pressure or temperature. DFT can also misrank two forms, as r²SCAN puts rutile above anatase, and hcp Co above bcc.", "In our tests on five chlorides and bromides, the gap in r²SCAN with a U was up to 1.5 eV too narrow.", "r²SCAN+U+rVV10 can choose the wrong magnetic order, or give one to a crystal that really has none."], "caution": "The crystal's structure or ground state is in some doubt; see the notes after the results.", "structure": {"cell": {"a": 9.674, "b": 7.489, "c": 12.217}, "sites": [["Cs", "4c", 0.0078, 0.25, 0.17], ["Cs", "4c", 0.1319, 0.25, 0.6055], ["Cu", "4c", 0.2309, 0.25, 0.9189], ["Cl", "4c", 0.0029, 0.25, 0.8789], ["Cl", "4c", 0.3481, 0.25, 0.0776], ["Cl", "8d", 0.2053, 0.0165, 0.3563]], "relaxed_in": "r²SCAN+U+rVV10 (U = 3 eV on Cu)", "starting_structure": "a measured one from the Crystallography Open Database"}, "values": {"mean_charges_e": {"Cs": 0.88, "Cu": 0.96, "Cl": -0.68}, "mean_basin_volumes_Å3": {"Cs": 37.7, "Cu": 12.8, "Cl": 33.2}}, "ground_state": {"method": "r²SCAN+U+rVV10", "program": "our DFT code", "energy_above_hull_meV_per_atom": 11, "magnetic_order": "ferrimagnetic", "kind_of_order_is_decided_in_this_method": false}, "notes_on_the_results": {"notes": ["The remaining notes are on the crystal's structure and ground state.", "The crystal lies 11 meV per atom above another structure of this formula, one built by analogy in space group Cmce.", "The magnetic order is undecided, since the lowest states are too close to rank with confidence.", "The gap depends on the order: in r²SCAN+U+rVV10 and on the same k-points, another state, with opposed spins and no net moment, has a gap that is 0.13 eV wider."]}, "run_times": {"this_property": ["Our DFT code, r²SCAN+U+rVV10 single point with Bader charges (28 atoms, 48 k-points, spin-polarised): 2.7 min on 16 vCPUs (AMD EPYC)."]}}